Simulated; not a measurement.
{"formula": "Yb3Pt4", "space_group": "R-3", "property": "magnetic ground state among collinear orders", "method": {"name": "r²SCAN", "program": "dft", "known_error": "On compounds of Ce, Yb and the actinides in our tests, it told rightly whether a magnet has a net moment or is an antiferromagnet in 29 of 41, and gave moments to 30 of 43 that have no magnetic order. Its competing phases and elements may have used any of our builds. Put on one zero, their energies agreed within 0.13 meV per atom in nine of ten, but about one magnetic run in fifty ended in another state."}, "notes": ["The moments are spins alone, and a site's is that within a sphere whose radius is about 0.4 of its atom's shortest bond.", "The values with spin–orbit coupling rest on a further run, with no atom moved and the spins started along c. All the others leave it out.", "r²SCAN binds trivalent Yb too weakly, by about 0.6 eV for each Yb atom beyond its usual error, and divalent YbCl₂ by 0.4, in our tests against measurement. It also puts Yb's filled 4f levels too high, which narrows the gap of a compound of divalent Yb or closes it.", "r²SCAN can give a metal moments that are too large, or that the real one lacks, and can choose the wrong order."], "caution": "Some of these results are doubtful; see the notes after them.", "structure": {"cell": {"a": 13.082, "c": 5.644}, "sites": [["Yb", "18f", 0.0443, 0.2107, 0.2362], ["Pt", "3a", 0, 0, 0], ["Pt", "3b", 0, 0, 0.5], ["Pt", "18f", 0.0543, 0.274, 0.719]], "relaxed_in": "r²SCAN", "starting_structure": "a measured one from the Crystallography Open Database"}, "values": {"magnetic_order": "antiferromagnetic", "kind_of_order_is_decided_in_this_method": false, "net_moment_μB_per_formula_unit": 0.0, "site_moments_μB": {"Yb": [0.51, -0.51]}, "with_spin_orbit": {"sizes_of_spin_moments_μB": {"Yb": 0.36}}, "without_it_on_the_same_k_points": {"sizes_of_spin_moments_μB": {"Yb": 0.51}}, "list_of_orders": [{"order": "the ground state's order (spins opposed in 2/3 of the Yb–Yb pairs at 3.39 Å, none at 3.67 Å, 2/3 at 3.88 Å and none at 3.90 Å)", "energy_meV_per_magnetic_atom": -0.4}, {"order": "spins opposed in 2/3 of the Yb–Yb pairs at 3.39 Å, none at 3.67 Å, 1/3 at 3.88 Å and all at 3.90 Å", "energy_meV_per_magnetic_atom": -0.2}, {"order": "spins opposed in none of the Yb–Yb pairs at 3.39 Å, none at 3.67 Å, all at 3.88 Å and all at 3.90 Å", "energy_meV_per_magnetic_atom": -0.1}, {"order": "parallel spins", "energy_meV_per_magnetic_atom": 0}, {"order": "spins opposed in all of the Yb–Yb pairs at 3.39 Å, all at 3.67 Å, none at 3.88 Å and all at 3.90 Å", "energy_meV_per_magnetic_atom": 0.6}]}, "measured": ["The measured magnetic order is antiferromagnetic, with k = 0, at 1.4 K, by neutron diffraction, on a powder (Janssen et al., arXiv:0906.4964, 2009).", "The measured ordered moment of its Yb atoms is 0.81 μB, unsaturated, as the Néel temperature is 2.4 K, at 1.4 K, by neutron diffraction, on a powder (Janssen et al., arXiv:0906.4964, 2009). In Yb the orbital moment adds to the spin and is the larger, so the measured moment can't be compared with a calculated spin, and any nearness of the two is chance.", "A real order can be non-collinear, or repeat over a longer distance than any of the few arrangements that are calculated.", "An ordered moment that is measured by neutrons includes the orbital part, and in an antiferromagnet is lowered by zero-point fluctuations of the spins, while a calculated one is the spin within a sphere."], "ground_state": {"method": "r²SCAN", "program": "dft", "energy_above_hull_meV_per_atom": 65}, "notes_on_the_results": {"notes": ["By their coarse meshes of k-points, the list's energies can be several meV off.", "The magnetic order is undecided, since the lowest states are too close to rank with confidence. One of them has a net moment of 1.5 μB per formula unit, and the values are for another. Spins are opposed in 2/3 of the Yb–Yb pairs at 3.39 Å and in none at 3.67 Å.", "This is the lowest state found from 14 collinear starts. The list's distances and energies, per Yb, are from rougher runs with fewer k-points, on the structure relaxed from parallel spins. With the full k-points, and relaxed only where that promised a gain, this state lies 0.6 meV per Yb below parallel spins. Relaxing this order promised next to no gain, so its structure is the one to which the parallel start relaxed. The list leaves out further states, from +0.6 up."]}}